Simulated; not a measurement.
{"formula": "InAs", "space_group": "F-43m", "property": "phonon-limited carrier mobility", "of": {"carriers": "electrons"}, "method": {"name": "An attempt at the Boltzmann equation with all phonons and electron–phonon matrix elements in PBEsol at the structure given", "program": "ABINIT 10.8.3"}, "caution": "Some of these results are doubtful; see the notes after them.", "structure": {"cell": {"a": 6.083}, "sites": [["In", "4a", 0, 0, 0], ["As", "4c", 0.25, 0.25, 0.25]], "relaxed_in": "r²SCAN+rVV10", "starting_structure": "a measured one from the Crystallography Open Database"}, "values": {"drift_mobility_300K_cm2_per_V_s": null}, "measured": ["The measured electron mass is 0.026 mₑ (quoted by Riemelmoser et al., Nature Communications, 2026).", "The measured static permittivity is 15.15, at 4 K, by infrared spectroscopy (quoted by Young and Frederikse, Journal of Physical and Chemical Reference Data, 1973).", "The measured electronic permittivity is 12.25, at 300 K (quoted by Skelton et al., arXiv:2005.00277, 2020).", "The measured electron mobility is 33000 cm²/(V s), at room temperature (quoted on the web site sites.ecse.rpi.edu).", "A static permittivity can change greatly with temperature where a phonon is soft.", "Defects scatter too, so a real sample's value tends to lie below a perfect crystal's."], "ground_state": {"method": "r²SCAN+rVV10", "program": "our DFT code", "energy_above_hull_meV_per_atom": 0, "magnetic_order": "none"}, "notes_on_the_results": {"notes": ["No value is given, since we calculate the scattering in PBEsol, in which this crystal's valence and conduction bands overlap or lie under 0.1 eV apart, or else meet once spin–orbit coupling is added.", "The remaining notes are on the crystal's structure and ground state.", "In r²SCAN+rVV10, a gap as narrow as this crystal's is often half the real one, or less."], "on_the_method": {"known_error": "It leaves out defects, dopants, polarons and two-phonon scattering, and our tests, in which ten mobilities came out 0.7 to 3.2 times those measured, had no run that failed a check, as this one did."}}, "run_times": {"this_property": ["ABINIT, PBEsol search for band valleys with its ground state (2 atoms): 25 s on 32 vCPUs (AMD EPYC)."]}}